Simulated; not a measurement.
{"formula": "Ba6RhN2", "space_group": "C2/m", "property": "magnetic moments under pressure", "method": {"name": "r²SCAN+rVV10, from cells of slightly less and more volume with the shape and atoms relaxed, at 0 K", "program": "dft", "known_error": "In our tests of r²SCAN on three strongly magnetic metals, the net moment's fall with pressure was within 12% of the measured one in two of them, but three times too small in YFe₂, and in 29 crystals whose d ln m/d ln V was 1 or more, another meta-GGA found no magnetic order in half, and typically differed by a factor of two in the rest."}, "notes": ["Its molecules, chains or layers are only weakly bound to one another, so the modulus, and any slope per GPa, is rough."], "caution": "Some of these results are doubtful; see the notes after them.", "values": {"log_moment_slope_with_log_volume": -1.71, "hydrostatic_bulk_modulus_GPa": 15.5}, "structure": {"cell": {"a": 18.526, "b": 4.113, "c": 9.268, "beta": 108.8}, "sites": [["Ba", "4i", 0.167, 0, 0.1363], ["Ba", "4i", 0.1746, 0, 0.5447], ["Ba", "4i", 0.4854, 0, 0.7572], ["Rh", "2a", 0, 0, 0], ["N", "4i", 0.3273, 0, 0.655]], "relaxed_in": "r²SCAN+rVV10", "starting_structure": "a calculated one from the Alexandria database"}, "ground_state": {"method": "r²SCAN+rVV10", "program": "dft", "energy_above_hull_meV_per_atom": 18, "magnetic_order": "ferromagnetic", "kind_of_order_is_decided_in_this_method": false}, "notes_on_the_results": {"notes": ["With 2% less and more volume (steps of 0.02 in ln V), and the shape and atoms relaxed, in the same magnetic order, the pressure changes by +0.33 and −0.29 GPa, which is a bulk modulus of 15.5 GPa. Each 1% of volume changes a by 0.08%, b by 0.26% and c by 0.81%, and the angles too.", "The integral of the spin density's size, which is 0.18 μB per atom, changes by +3.12% when squeezed and by −3.71% when stretched, so d ln m/d ln V is −1.71. The net moment changes by +0.022 and −0.022 μB per formula unit.", "Its elastic constants didn't settle whether the structure is mechanically stable, and these results are for it with its symmetry kept.", "The remaining notes are on the crystal's structure and ground state.", "The magnetic order is undecided, since no order with opposed spins was tried. DFT often gives a metal weak moments that the real one lacks, so this one's may not be real."]}, "run_times": {"this_property": ["r²SCAN+rVV10 relaxation in a fixed cell, 9 runs (9 atoms, 288 k-points, spin-polarised): from 30 s (2 steps) to 2.0 min (4 steps) on 16 vCPUs, summing to 10 min."]}}